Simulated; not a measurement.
{"formula": "SrPt(PO4)2", "space_group": "C2/m", "property": "large polarons", "method": {"name": "r²SCAN, by Fröhlich's model and Feynman's solution of it, from the band masses, the Born charges and the vibrations at Γ", "program": "dft", "known_error": "In our tests on six simple semiconductors and halides, the electrons' coupling lay within 20% of the value that follows from measurements in five (listed by Devreese, arXiv:cond-mat/0004497) and was half of it in CuCl (whose measured phonon we took from memory), and holes, edges of d or f bands and compounds of Pb, Bi or Po weren't tested."}, "notes": ["Spin–orbit coupling is left out. Where an edge is made of the levels of Pt, other than s levels, it can change that carrier's mass severalfold, and the other values change with the mass.", "Masses are in electron masses, at the polar phonons' energy from each band edge, and α is the Fröhlich coupling. The model leaves out short-range forces, which can trap a carrier whatever its α.", "Here k is in the reciprocal vectors of the cell that is given.", "The remaining notes are on the crystal's structure and ground state.", "In our tests on compounds of Rh, Ir, Pd, Pt or Au with oxygen or a halogen, the gap in r²SCAN was typically 30 to 50% narrower than HSE06's, which may itself be too wide."], "structure": {"cell": {"a": 7.9, "b": 5.192, "c": 7.467, "beta": 93.97}, "sites": [["Sr", "2a", 0, 0, 0], ["Pt", "2c", 0, 0, 0.5], ["P", "4i", 0.3707, 0, 0.7092], ["O", "4i", 0.2497, 0, 0.541], ["O", "4i", 0.3039, 0, 0.8933], ["O", "8j", 0.0132, 0.2554, 0.2997]], "relaxed_in": "r²SCAN", "starting_structure": "a calculated one, made by putting other elements into a structure from the Materials Project or the Crystallography Open Database and relaxing it with the learned potential PET-OMat"}, "values": {"electron_frohlich_coupling": 5.8, "electron_polaron_binding_meV": null, "electron_polaron_mass_m_e": null, "hole_frohlich_coupling": null, "hole_polaron_binding_meV": null, "hole_polaron_mass_m_e": null, "mean_longitudinal_polar_phonon_meV": 39}, "ground_state": {"method": "r²SCAN", "program": "dft", "energy_above_hull_meV_per_atom": 0, "magnetic_order": "none"}, "notes_on_the_results": {"notes": ["ε∞ is 3.54 and ε₀ is 11.9, and 1/ε∞ − 1/ε₀, as a mean over directions, is 0.188. The longitudinal polar modes that screen most lie between 9 and 143 meV. One mean stands for them only roughly.", "Electrons, at the zone-boundary point k = (0.5, 0.5, 0): the conductivity mass is 1.7, and α uses ⟨√m⟩² = 2.2. Summed over the polar modes, α is 5.80, and with a mean phonon of 40 meV the length √(ħ/2mω) is 6.5 Å. The polaron is bound by 257 meV, and its mass is 74. With the band's anisotropy, the coupling is taken to add to the polaron's mass as α = 8.45 would in a round band. By direction and band, the masses run from about 0.79 to 11 or more, so one mass stands for them only roughly. The polaron's binding and mass count as no value, since so strongly coupled a carrier may well trap itself and hop, which a large polaron's model doesn't describe.", "Holes, at the zone-boundary point k = (1, 0, 0): their bands are flat in some direction, so they have no mass, and the model doesn't apply."]}, "run_times": {"this_property": ["r²SCAN DFPT Γ-point phonons, permittivity and Born charges with their ground state (12 atoms, 96 k-points, further k-points of its own for the field's response): 21 s on 16 vCPUs (AMD EPYC).", "r²SCAN single point with band energies (12 atoms, 64 k-points, bands at 189 k-points): 9 s on 16 vCPUs (AMD EPYC).", "r²SCAN single point with band energies (12 atoms, 64 k-points, bands at 105 k-points): 31 s on 4 vCPUs (Intel Xeon).", "Together these used 10 vCPU-minutes."]}}